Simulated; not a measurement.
{"formula": "Li2TlCrF6", "space_group": "C2/c", "property": "band gap", "method": {"name": "HSE06, without phonons or spin–orbit coupling, but for the values that name the coupling", "program": "dft", "known_error": "In our tests on 44 magnetic insulators of 3d metals, HSE06 missed the measured gap, mostly an edge of absorption, by 0.7 eV on average, and was usually too wide."}, "notes": ["The least direct gap is taken within one spin.", "HSE06's band edges were sought on its k-mesh, at points where the ground state's bands lie at or near their edges, and where its own levels pointed to a narrower gap. So a place that symmetry doesn't fix is usually taken from those bands, and is only rough.", "Excitations within a partly filled d shell can absorb light far below this gap.", "That is with the moments along c, and is only an estimate, since a magnet's band edges may be other states in the two methods.", "Coordinates of k are in the reciprocal axes of the conventional cell.", "The remaining notes are on the crystal's structure and ground state.", "r²SCAN+U can choose the wrong magnetic order, or give one to a crystal that really has none."], "caution": "The crystal's structure or ground state is in some doubt; see the notes after the results.", "values": {"band_gap_eV": 5.21, "gap_type": "indirect", "valence_top_at": "near k = (0.81, 0, −0.42)", "conduction_bottom_at": "near k = (0.03, 1, −0.17)", "least_direct_gap_eV": 5.24, "least_direct_gap_at": "near k = (0.03, 1, −0.17)", "band_gap_with_spin_orbit_eV": 5.09, "sizes_of_the_largest_moments_within_atomic_spheres_μB": {"Cr": 2.42}}, "structure": {"cell": {"a": 8.265, "b": 10.485, "c": 6.005, "beta": 90.48}, "sites": [["Li", "8f", 0.152, 0.1006, 0.1754], ["Tl", "4e", 0, 0.404, 0.25], ["Cr", "4e", 0, 0.8093, 0.25], ["F", "8f", 0.0557, 0.1829, 0.443], ["F", "8f", 0.15, 0.3227, 0.8212], ["F", "8f", 0.1564, 0.0603, 0.8231]], "relaxed_in": "r²SCAN+U (U = 1 eV on Cr)", "starting_structure": "a calculated one from the Alexandria database"}, "ground_state": {"method": "r²SCAN+U", "program": "dft", "energy_above_hull_meV_per_atom": 28, "band_gap_eV": 3.82, "band_gap_with_spin_orbit_eV": 3.7, "magnetic_order": "ferromagnetic", "kind_of_order_is_decided_in_this_method": false}, "notes_on_the_results": {"notes": ["Both edges belong to the majority spin.", "The gap with spin–orbit coupling is HSE06's, less the 0.12 eV that the coupling takes from the gap in r²SCAN+U on this structure.", "The remaining notes are on the crystal's structure and ground state.", "The magnetic order is undecided, since the lowest states are too close to rank with confidence.", "The gap depends on the order: in r²SCAN+U and on the same k-points, another state, with opposed spins and no net moment, has a gap that is 0.22 eV wider."]}, "run_times": {"this_property": ["HSE06 single point with band energies (20 atoms, 3×3×3 k-mesh, bands at 7 k-points, spin-polarised): 21 s on 16 vCPUs (AMD EPYC)."]}}